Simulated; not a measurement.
{"formula": "LaIr2Al3", "space_group": "Cmcm", "property": "Mössbauer parameters", "of": {"nucleus": "193Ir"}, "method": {"name": "r²SCAN", "program": "dft", "known_error": "These runs use's own PAW data, which differ from the ground state's."}, "notes": ["Spin–orbit coupling is left out, which can move the gradients at and beside Ir. In our tests it moved some heavy elements' by next to nothing, and Bi's in Bi₂Se₃ by over half.", "The line was fitted to shifts from −2.26 to +0.26 mm/s, so one outside that range may be further off."], "values": {"sites": {"Ir": {"isomer_shift_mm_per_s": 0.38, "quadrupole_splitting_mm_per_s": -4.11, "Vzz_1e21_V_per_m2": -26.5, "asymmetry": 0.18, "Vzz_axis": "at 52° to its shortest bond (to Al)"}}}, "structure": {"cell": {"a": 10.018, "b": 7.897, "c": 5.601}, "sites": [["La", "4c", 0, 0.1497, 0.25], ["Ir", "8e", 0.2946, 0, 0], ["Al", "4c", 0, 0.5529, 0.25], ["Al", "8g", 0.1893, 0.7782, 0.25]], "relaxed_in": "r²SCAN", "starting_structure": "a calculated one from the Alexandria database"}, "ground_state": {"method": "r²SCAN", "program": "dft", "energy_above_hull_meV_per_atom": 11, "magnetic_order": "none"}, "notes_on_the_results": {"notes": ["The parameters are for atoms at rest. Velocities are for the γ ray of 73 keV. The splitting has the sign of eQVzz, for the ground level's tabulated quadrupole moment Q of +751 mb (Stone, IAEA, INDC(NDS)-0833, 2021).", "By Löwdin's projections in the DFT code, Ir's d orbitals hold 8.17 electrons, and dxy + dx²−y² − (dxz + dyz)/2 − dz² is +0.12, with z along the axis of Vzz. These counts move charge from anions to cations, so they compare only between sites with like neighbours, and to about 0.03 electron. A positive imbalance makes Vzz more positive, but uneven p orbitals, which aren't counted, often outweigh it.", "The isomer shift is against Ir metal, from the density at the nucleus by a straight line that is fitted to the measured shifts of 7 sites. So few sites make the known error itself unsure, and five of them are complex ions, which we calculated in salts of our own choice."]}, "run_times": {"this_property": ["r²SCAN single point with electric field gradients (12 atoms, 900 k-points): 1.9 min on 4 vCPUs (Intel Xeon).", "r²SCAN single point with electric field gradients on a coarser k-mesh as a check (12 atoms, 420 k-points): 56 s on 4 vCPUs (Intel Xeon).", "r²SCAN single point (12 atoms, 420 k-points): 16 s on 16 vCPUs (AMD EPYC).", "Together these used 16 vCPU-minutes."]}}